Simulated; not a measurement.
{"formula": "MgBeS2", "space_group": "I-42d", "property": "point defect", "of": {"defect": "S vacancy"}, "method": {"name": "DD-RSH-CAM supercell at one k-point, with the atoms held where r²SCAN left them after a search in PBEsol, and corrected for its size", "program": "VASP 6.6.1, with our DFT code for the band gap and the permittivities, and pydefect 0.10.1 for the correction", "known_error": "Seven anion vacancies' levels were 0.2 eV from measured ones on average."}, "notes": ["Charges from +2 to −4 were calculated, in a supercell of 48 atoms whose images lie 9.9 Å apart. There, at one mean-value k-point, away from Γ, VASP relaxed 22 defect structures with PBEsol, and then, with r²SCAN, the best at each charge that the defect held. A relaxation stops, often at its first step in the second functional, once it is predicted to gain under 4 meV more in the first or 8 meV in the second, and that gain is counted. One that runs out of steps may have up to 50 meV left. The size correction (after Kumagai and Oba) uses a static permittivity of 7.1 to 7.4 by axis.", "Only the nearest neighbours are listed, so longer bonds may be left out.", "The remaining notes are on the crystal's structure and ground state.", "The gap in r²SCAN is typically 20 to 30% too narrow, by our tests."], "caution": "Some of these results are doubtful; see the notes after them.", "structure": {"cell": {"a": 5.361, "c": 10.105}, "sites": [["Mg", "4a", 0, 0, 0], ["Be", "4b", 0, 0, 0.5], ["S", "8d", 0.2986, 0.25, 0.125]], "relaxed_in": "r²SCAN", "starting_structure": "a calculated one from the Alexandria database"}, "values": {"host_band_gap_eV": 5.0, "stable_charges": [2, 1, 0, -2], "further_charges_may_be_stable": true, "transition_levels": [{"charges": "+2/+1", "above_valence_band_eV": 2.75, "below_conduction_band_eV": 2.25}, {"charges": "+1/0", "above_valence_band_eV": 3.0, "below_conduction_band_eV": 2.0}, {"charges": "0/-2", "above_valence_band_eV": 4.98, "below_conduction_band_eV": 0.02}]}, "ground_state": {"method": "r²SCAN", "program": "our DFT code", "energy_above_hull_meV_per_atom": 63, "magnetic_order": "none"}, "notes_on_the_results": {"notes": ["VASP then ran DD-RSH-CAM on five of the defect's structures and on the perfect cell, with the atoms held. Those are the states that were stable in r²SCAN or might become so, and the hybrid hasn't tested any other charge. The valence-band top is the perfect cell's highest level, moved by r²SCAN's step from its k-point to the true top, and the gap of 5.0 eV is DD-RSH-CAM's by our DFT code. DD-RSH-CAM's share of exact exchange falls from 100% at short range to 23% at long range, which is the inverse of the crystal's electronic permittivity, and is half way between at 0.4 Å.", "As the Fermi level rises through the gap, the defect's charge goes from +2 to +1, then 0, then −2. (+2/+1) lies 2.75 eV above the valence-band top and 2.25 eV below the conduction-band bottom. (+1/0) lies 3.00 eV above the valence-band top and 2.00 eV below the conduction-band bottom. (0/−2) lies 4.98 eV above the valence-band top and 0.02 eV below the conduction-band bottom. It takes more than one electron at once, but there the charge −1 lies 0.02 eV higher, so near that a negative U isn't shown.", "Counting from the valence-band top, the study from r²SCAN's energies, in HSE06's gap of 4.2 eV, has (+2/+1) at 2.11 eV; (+1/0) at 2.50 eV. That puts (+2/+1) 2.07 eV and (+1/0) 1.69 eV below HSE06's conduction-band bottom.", "At a charge of +2, its 2 nearest Be (at first 2.13 Å away) move about 0.55 Å outwards, and its 2 nearest Mg (at first 2.44 Å away) move about 0.55 Å outwards. At a charge of +1, with one unpaired electron and 41% of the atoms' spin on two Mg, its 2 nearest Be (at first 2.13 Å away) move about 0.45 Å outwards, and its 2 nearest Mg (at first 2.44 Å away) move about 0.1 Å inwards. At a charge of 0, its 2 nearest Be (at first 2.13 Å away) move about 0.1 Å outwards, and its 2 nearest Mg (at first 2.44 Å away) move about 0.4 Å inwards. At a charge of −2, one Be atom nearby moves 1.0 Å, and then has 2 S at 2.13 Å and 1 Be at 2.13 Å, while one other Be atom moves 1.0 Å.", "That near the conduction-band bottom, and at so high a charge, (0/−2) may not lie in the gap at all, given the error of the correction for the cell's size."]}, "run_times": {"this_property": ["Our DFT code, r²SCAN DFPT permittivity and Born charges with their ground state (8 atoms, 75 k-points, further k-points of its own for the field's response): 11 s on 4 vCPUs (AMD EPYC).", "Our DFT code, RPA@r²SCAN dielectric matrix at one q-point with its ground state (8 atoms, 4 k-points, 1,303 empty bands, 150 eV screening cutoff): 19 s on 16 vCPUs (AMD EPYC).", "Our DFT code, DD-RSH-CAM single point (8 atoms, 32 k-points): 15 s on 16 vCPUs (AMD EPYC).", "Our DFT code, r²SCAN single point (8 atoms, 75 k-points): 3 s on 4 vCPUs (Intel Xeon 6975P-C).", "Our DFT code, HSE06 single point (8 atoms, 32 k-points): 5 s on 16 vCPUs (AMD EPYC).", "Our DFT code, r²SCAN single point with band energies (8 atoms, 147 k-points, bands at 4 k-points): 3 s on 4 vCPUs (Intel Xeon 6975P-C).", "Our DFT code, r²SCAN DFPT Γ-point phonons, permittivity and Born charges with their ground state (8 atoms, 75 k-points, further k-points of its own for the field's response): 24 s on 4 vCPUs (AMD EPYC).", "pydefect, finite-size charge corrections, 28 runs: 2 s each on 4 vCPUs, summing to 56 s.", "Its runs, timed or not, include those on the perfect crystal, and the semilocal search for the defect's structures."]}}